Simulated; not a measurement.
{"formula": "Ba6Mn5O16", "space_group": "Cmce", "property": "surface energy and band edges", "of": {"face": "(0 1 0)", "termination": "BaO (out of BaMnO), with MnO at 1.80 Å, 2 O at 2.05 Å, BaO at 3.09 Å, Mn (out of BaMnO) at 3.40 Å and BaO at 3.86 Å beneath it as cut"}, "method": {"name": "r²SCAN+U (U = 1.7 eV on Mn) on a slab, with HSE06 for the band edges that are marked so", "program": "dft", "known_error": "Magnets with a gap are untested, and on ten faces of other crystals ionisation energies were on average 0.8 eV too low in r²SCAN and 0.4 eV off in HSE06, and up to 1.7 and 1.1 too low. No slab in those tests had a U."}, "notes": ["The slab was started in the crystal's magnetic order, and no other was tried at the face.", "The moments are sizes, for each element's outermost atoms, however deep those lie. Each is within a sphere whose radius is about 0.4 of its atom's shortest bond, so a change in that bond at the face changes the value by that alone.", "The cut isn't flat, but goes round some atoms.", "The cut breaks 31.4 Ba–O (2.65 to 3.27 Å) bonds per nm², for the two new faces together.", "With a U, the d or f electrons at a face may have several states, and no other was sought.", "The slab is bare and stoichiometric. A learned potential (PET-OMat) chose its cut and starting positions, from which r²SCAN+U relaxed it, with its middle held. A reconstruction may have been missed.", "The remaining notes are on the crystal's structure and ground state.", "In our tests on oxides, the gap in r²SCAN with a U missed measured ones by 0.5 eV on average, and was about as often too wide as too narrow.", "r²SCAN+U can choose the wrong magnetic order, or give one to a crystal that really has none."], "caution": "The crystal's structure or ground state is in some doubt; see the notes after the results.", "structure": {"cell": {"a": 5.716, "b": 13.167, "c": 20.071}, "sites": [["Ba", "8f", 0, 0.0838, 0.322], ["Ba", "8f", 0, 0.1239, 0.8363], ["Ba", "8f", 0, 0.1452, 0.5222], ["Mn", "4a", 0, 0, 0], ["Mn", "8f", 0, 0.121, 0.0928], ["Mn", "8f", 0, 0.2543, 0.6885], ["O", "8e", 0.25, 0.2399, 0.25], ["O", "8f", 0, 0.0891, 0.1841], ["O", "8f", 0, 0.1169, 0.684], ["O", "8f", 0, 0.1451, 0.9984], ["O", "16g", 0.2164, 0.2241, 0.1151], ["O", "16g", 0.2232, 0.0183, 0.069]], "relaxed_in": "r²SCAN+U (U = 1.7 eV on Mn)", "starting_structure": "a measured one from the Crystallography Open Database", "slab": {"atoms": 216, "thickness_A": 26.3, "surface_cell": {"a": 5.72, "b": 20.07, "gamma": 90.0}}}, "values": {"surface_energy_J_per_m2": 0.79, "ionisation_energy_eV": 3.93, "electron_affinity_eV": 1.44, "ionisation_energy_hse06_eV": 4.69, "electron_affinity_hse06_eV": 0.99, "gap_at_face_eV": 2.49, "tensile_surface_stress_averaged_over_directions_N_per_m": 1.2, "outer_atoms_move_out_from_slab_middle_A": {"Ba": -0.11, "O": -0.04}, "moment_within_spheres_of_topmost_atoms_μB": {"Mn": 2.45}, "their_moment_within_spheres_in_the_crystal_μB": {"Mn": 2.46}}, "ground_state": {"method": "r²SCAN+U", "program": "dft", "energy_above_hull_meV_per_atom": 0, "magnetic_order": "antiferromagnetic"}, "notes_on_the_results": {"notes": ["The remaining notes are on the crystal's structure and ground state.", "In rougher runs, whose k-points may differ, another magnetic order lies only 1.4 meV per Mn above the one that is given, and has a gap in r²SCAN+U that is about 0.3 eV narrower."]}, "run_times": {"this_property": ["The learned potential PET-OMat, first guess at the structure, which DFT may not use (108 atoms): 16 s on 4 vCPUs (AMD EPYC).", "The learned potential PET-OMat, screening and relaxations of candidate slabs, 6 runs: from 9 s (at most 96 atoms) to 5.0 min (at most 200 atoms, 3 faces) on 16 vCPUs (AMD EPYC), summing to 12 min.", "r²SCAN+U relaxation in a fixed cell, 8 runs (spin-polarised, cell with vacuum): from 3.7 min (108 atoms, 3 k-points, 6 steps) to 36 min (216 atoms, 4 k-points, 8 steps) on 16 vCPUs (Intel Xeon), summing to 2.0 h.", "r²SCAN+U relaxation in a fixed cell (216 atoms, 14 k-points, spin-polarised, cell with vacuum, 20 steps): 1.8 h on 32 vCPUs (Intel Xeon).", "r²SCAN+U single point, 13 runs (spin-polarised): from 56 s (108 atoms, 8 k-points) to 17 min (216 atoms, 8 k-points, cell with vacuum) on 16 vCPUs (Intel Xeon), summing to 71 min.", "r²SCAN+U single point, 2 runs (216 atoms, spin-polarised, cell with vacuum): 16 min (10 k-points) and 49 min (30 k-points) on 32 vCPUs (Intel Xeon).", "r²SCAN+U single point with band energies, 4 runs (spin-polarised): from 33 s (108 atoms, 4 k-points, bands at 1 k-point) to 35 min (216 atoms, 4 k-points, bands at 13 k-points, cell with vacuum) on 16 vCPUs (Intel Xeon), summing to 71 min.", "r²SCAN+U single point with band energies, 2 runs (216 atoms, bands at 13 k-points, spin-polarised, cell with vacuum): 27 min (10 k-points) and 54 min (30 k-points) on 32 vCPUs (Intel Xeon).", "HSE06 single point with band energies (108 atoms, 4 k-points, bands at 1 k-point, spin-polarised): 89 s on 32 vCPUs (Intel Xeon).", "HSE06 single point, 3 runs (108 atoms, spin-polarised, cell with vacuum): from 10 min (3 k-points) to 42 min (4 k-points) on 16 vCPUs (Intel Xeon), summing to 76 min.", "Together these used 230 vCPU-hours.", "These runs were for 4 cuts of its faces together."]}}